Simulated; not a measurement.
{"formula": "K2B4O5(OH)4", "space_group": "Pbcn", "property": "elastic stiffness", "method": {"name": "r²SCAN, from the stresses under strains of about 1% with the atoms relaxed, at 0 K", "program": "dft", "known_error": "In our tests of r²SCAN on semiconductors and insulators without moments, the bulk modulus was typically 6% from the measured one (167 crystals), and the shear modulus 4%, mostly too high (57)."}, "notes": ["The constants are the independent ones, in Voigt's notation, with x along a and y in the plane of a and b.", "The first three moduli are a polycrystal's, as Hill's means of Reuss's and Voigt's bounds, and they give the sound speeds and the Debye temperature. The hydrostatic bulk modulus is a single crystal's, in the limit of zero pressure. The minimum conductivity is Cahill's estimate of what vibrations alone would carry in the same solid fully disordered, at high temperature, and isn't the crystal's.", "An elastically stable crystal can still have unstable vibrations.", "The remaining notes are on the crystal's structure and ground state.", "The gap in r²SCAN is typically 20 to 30% too narrow, by our tests."], "structure": {"cell": {"a": 10.156, "b": 6.635, "c": 12.129}, "sites": [["K", "8d", 0.1398, 0.1585, 0.0683], ["H", "8d", 0.0856, 0.3341, 0.4998], ["H", "8d", 0.146, 0.1433, 0.8071], ["B", "8d", 0.0467, 0.3719, 0.659], ["B", "8d", 0.1676, 0.4604, 0.3083], ["O", "4c", 0, 0.7547, 0.25], ["O", "8d", 0.0604, 0.5142, 0.8758], ["O", "8d", 0.0855, 0.2496, 0.5657], ["O", "8d", 0.1625, 0.4929, 0.6987], ["O", "8d", 0.2211, 0.1175, 0.8563]], "relaxed_in": "r²SCAN", "starting_structure": "a measured one from the Crystallography Open Database"}, "values": {"bulk_modulus_GPa": 31.8, "shear_modulus_GPa": 15.1, "young_modulus_GPa": 39.0, "poisson_ratio": 0.3, "elastically_stable": true, "elastic_constants_GPa": {"C11": 54.2, "C12": 18.0, "C13": 26.6, "C22": 41.1, "C23": 19.2, "C33": 75.4, "C44": 6.4, "C55": 18.6, "C66": 22.9}, "density_g_per_cm3": 2.19, "hydrostatic_bulk_modulus_GPa": 30.5, "bulk_modulus_bounds_GPa": [30.5, 33.1], "shear_modulus_bounds_GPa": [13.4, 16.7], "universal_anisotropy_index": 1.3, "bulk_over_shear_modulus": 2.11, "young_moduli_along_x_y_z_GPa": [41.3, 33.4, 59.3], "linear_compressibilities_along_x_y_z_per_TPa": [10.1, 17.5, 5.26], "longitudinal_sound_speed_km_per_s": 4.87, "transverse_sound_speed_km_per_s": 2.62, "mean_sound_speed_km_per_s": 2.93, "debye_temperature_K": 395, "minimum_lattice_thermal_conductivity_W_per_m_K": 1.2}, "ground_state": {"method": "r²SCAN", "program": "dft", "energy_above_hull_meV_per_atom": 0, "magnetic_order": "none"}, "run_times": {"this_property": ["r²SCAN relaxation in a fixed cell for the elastic constants, 7 runs (76 atoms, 24 k-points): from 42 s (2 steps) to 91 s (6 steps) on 16 vCPUs (Intel Xeon), summing to 7.3 min."]}}